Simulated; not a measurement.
{"formula": "Cu2CdGeSe3S", "space_group": "Cm", "property": "electronic permittivity and Born charges", "method": {"name": "HSE06 perturbation theory, with the ions held, on the structure from r²SCAN", "program": "dft", "known_error": "In our tests of HSE06 on 19 crystals without moments, the electronic permittivity was typically 2% from the measured one, and at worst 35% too low."}, "notes": ["The structure's stability wasn't tested in HSE06.", "The remaining notes are on the crystal's structure and ground state.", "r²SCAN puts Cu's and Ag's filled d levels too high, so such a compound's gap is typically 0.6 to 1.1 eV too narrow, and can close."], "caution": "Some of these results are doubtful; see the notes after them.", "values": {"electronic_permittivity": null, "refractive_index": null, "principal_refractive_indices": null, "birefringence": null, "reflectance_below_the_gap": null, "electronic_polarisability_Å3_per_formula_unit": null, "electronic_permittivity_tensor": null, "born_charges_e": null}, "structure": {"cell": {"a": 8.054, "b": 8.074, "c": 6.76, "beta": 126.05}, "sites": [["Cu", "4b", 0, 0.2356, 0], ["Cd", "2a", 0.4869, 0, 0.4781], ["Ge", "2a", 0.9993, 0, 0.4831], ["Se", "2a", 0.6307, 0, 0.2102], ["Se", "4b", 0.1311, 0.2315, 0.757], ["S", "2a", 0.0929, 0, 0.2239]], "relaxed_in": "r²SCAN", "starting_structure": "a calculated one from the Open Quantum Materials Database"}, "ground_state": {"method": "r²SCAN", "program": "dft", "energy_above_hull_meV_per_atom": 9, "magnetic_order": "none"}, "notes_on_the_results": {"notes": ["The numbers that follow are only as calculated, and are too unsure to count as results. The response to a field didn't converge with the k-points of our usual mesh, and no finer one was run.", "Electronic permittivity ε∞, with the ions held: 7.44 along b, and from 7.30 to 7.88 in the plane of a and c, with a mean of 7.54. Well below the gap and above the vibrations, the mean gives a refractive index of 2.746, and the birefringence is 0.106.", "Born charges in e, as means over directions: Cu +0.92, Cd +2.39 (principal values +1.91, +2.63 and +2.64), Ge +2.71, Se1 −1.68 (principal values −2.28, −1.55 and −1.22), Se2 −1.66 (principal values −2.27, −1.60 and −1.10), S −1.94 (principal values −2.73, −1.80 and −1.29).", "Where the gap without exact exchange is narrow or closed, as it is here, HSE06's electronic permittivity can be far off."]}, "run_times": {"this_property": ["HSE06 single point (8 atoms, 48 k-points): 26 s on 16 vCPUs (AMD EPYC).", "HSE06 DFPT permittivity and Born charges with their ground state (8 atoms, 48 k-points): 13 min on 16 vCPUs (AMD EPYC).", "Together these used 3.7 vCPU-hours."]}}